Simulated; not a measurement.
{"material": "amorphous SiO₂/largely crystalline HfO₂ with an oxide layer of 50% La and 50% Pm", "family": "dipole layers between amorphous silica and largely crystalline hafnia", "design": {"dopant": "La", "codopant": "Pm", "share": 50}, "added_cations_1e14_per_cm2": {"La": 3.63, "Pm": 3.63}, "method": "Learned potentials made this structure. NEP89 quenched the two films, and PET-MAD relaxed them, and then, with every mass set to 25 u, melted the middle of the stack at 5000 K, held it at 3200 K for 4.5 ps, cooled it to 1400 K in 9 ps and then to 100 K, and relaxed it. r²SCAN in our DFT code at 500 eV (PAW, Γ point, dipole correction) then relaxed it for up to 12 steps, towards 0.12 eV/Å. Atoms tagged 0 stayed where the potentials put them, and those tagged 2 moved as one body. The undoped stacks' and crystalline oxides' values were calculated beforehand in our DFT code, with the same PAW files. A threshold shift is the vacuum step of a blank, which is the same stack with a layer of HfO₂, less this stack's. The learned potential is poor for open 4f shells, so it melted La in place of Pm, and only the DFT relaxation tells the two apart. There Pm is trivalent, with its 4f electrons held in the core, so their levels are left out of the gap.", "check_against_measurements": "This method missed its check: for six elements, differences between mean shifts were 0.32 V off, where 0.25 was allowed and predicting no change gives 0.44. That supports a large change's direction, and not its size. The other quantities are unchecked. No measured shift was compared for Pm.", "limits": "There is no silicon channel, gate metal or fixed charge, and the layer was put at the interface by hand. The potentials have no explicit long-range electrostatics. PET-MAD's energies favour large dipoles more than r²SCAN's do, so it probably exaggerates differences between layers. The slab's free faces can set its gap. The melt's height is fixed by an assumed volume for each oxide, which the added thickness mostly repeats.", "note": "This is one small glass. Its step scatters from glass to glass by 0.6 to 1.2 V, depending on the layer, so only the mean of many is a prediction. A state's shares are as our DFT code divides it among the atoms, and another division would give other shares.", "caution": "Some of these results are doubtful; see the notes after them.", "zero_of_the_shifts": "The blank only adds HfO₂ to HfO₂, which should shift nothing, yet its vacuum step lies 0.26 ± 0.05 V from that of the stack with no layer, for an unknown cause. So the zero of these shifts is unsure by about that much, and those from the blank were mostly more negative than the measured ones.", "threshold_shift_of_all_cells_V": {"mean": -0.675, "standard_error": 0.064, "cells": 128, "mean_from_the_stack_with_no_layer": -0.411}, "r2SCAN": {"vacuum_step_hafnia_less_silica_eV": 0.683, "slab_gap_eV": 2.508, "highest_filled_state_shares": {"O": 0.95, "Si": 0.0, "Hf": 0.04, "Pm": 0.0, "La": 0.01}, "lowest_empty_state_shares": {"O": 0.56, "Si": 0.39, "Hf": 0.0, "Pm": 0.03, "La": 0.01}, "threshold_shift_V": -1.457, "largest_force_left_eV_per_angstrom": 0.119, "dopants": {"La": {"effective_coordination_number": 4.78, "oxygen_bond_angstrom": 2.378, "share_of_its_oxygens_on_Si": 0.32, "share_of_its_oxygens_on_Hf": 0.63}, "Pm": {"effective_coordination_number": 5.22, "oxygen_bond_angstrom": 2.342, "share_of_its_oxygens_on_Si": 0.4, "share_of_its_oxygens_on_Hf": 0.6}}, "Si_O_Si_bridges": 43, "oxygens_on_one_Si": 9, "O_O_bonds": 0}, "structure_from_the_learned_potentials": {"cell_angstrom": [10.5, 10.5, 30.0], "elements": "O O O O O O Si O O O O Si O Si O O O O O O Si Si O O O Si O O Si Si O O Si O O O Si Si O O O Si O Si O Si O O O O O Si Si Si O O Si Si O Si O Si O Si O O O Si O O O Si O O O Hf O O O Hf Hf Hf O O O Hf Hf O O O O O O O O O O O Hf O O Hf O Hf O Hf O O Hf Hf O O Hf O O Hf Hf Hf O O O O O Hf Hf Hf O O O O O O Hf O O O Hf Hf O O Hf Hf O O O O O Pm La O O La O La O O La Pm Pm Pm O O O O", "tags": "10001101011011010100010001101011110100110100101110011000110110110010001012112222121121221212222111111221211221212112211222212111121221121112221211111111111111111111", "positions_angstrom": [[7.382, 4.439, 12.59], [0.661, 9.747, 8.382], [6.392, 0.08, 6.117], [7.056, 6.276, 8.007], [1.483, 4.139, 12.499], [6.643, 4.532, 10.016], [3.548, 4.322, 8.628], [1.402, 1.975, 10.946], [1.014, 5.761, 5.759], [2.472, 8.054, 9.267], [4.991, 3.398, 11.889], [2.032, 4.522, 6.058], [6.936, 2.39, 14.309], [6.192, 8.756, 9.975], [0.21, 8.219, 6.264], [8.542, 1.996, 9.583], [8.786, 9.761, 7.106], [3.484, 5.544, 9.664], [6.623, 9.384, 8.531], [3.448, 2.837, 9.276], [7.683, 5.137, 8.937], [7.333, 1.108, 13.432], [4.848, 4.446, 7.659], [6.923, 8.059, 6.181], [3.56, 4.6, 5.406], [10.269, 5.409, 9.316], [7.473, 1.619, 11.897], [0.083, 6.417, 8.17], [1.903, 9.576, 9.44], [8.781, 2.547, 8.131], [5.056, 7.63, 9.625], [3.788, 6.311, 14.133], [4.965, 9.829, 12.472], [6.232, 10.423, 13.37], [0.452, 0.403, 6.003], [9.657, 3.132, 11.59], [10.4, 6.648, 6.56], [6.131, 1.59, 6.684], [0.756, 4.404, 9.962], [3.225, 7.239, 11.606], [1.228, 3.154, 5.609], [0.728, 3.41, 11.333], [7.602, 1.926, 7.243], [0.953, 1.858, 6.57], [9.079, 3.88, 14.571], [5.069, 4.354, 6.052], [8.874, 5.718, 9.96], [5.398, 9.862, 10.899], [9.745, 0.471, 11.366], [2.431, 1.623, 7.179], [10.278, 2.245, 7.624], [0.848, 0.592, 11.775], [8.855, 1.796, 11.134], [3.51, 1.493, 8.371], [5.62, 2.829, 5.732], [5.017, 1.381, 7.838], [3.586, 7.127, 10.029], [6.066, 4.524, 11.612], [8.871, 6.285, 6.074], [4.326, 6.854, 12.754], [1.423, 9.794, 10.969], [7.275, 6.494, 6.415], [5.468, 5.998, 11.965], [7.521, 3.999, 14.152], [2.263, 4.556, 7.67], [8.531, 4.134, 7.999], [7.432, 8.244, 10.85], [10.399, 9.663, 6.936], [6.222, 5.468, 5.66], [3.064, 0.186, 9.181], [5.157, 8.282, 13.058], [7.186, 9.444, 6.996], [1.01, 0.89, 16.959], [4.113, 10.25, 24.582], [4.083, 6.61, 20.987], [9.228, 8.056, 20.452], [9.35, 2.603, 22.58], [7.609, 7.81, 24.536], [7.615, 10.252, 24.585], [5.86, 3.851, 24.164], [5.88, 2.575, 20.412], [7.612, 1.192, 23.059], [9.485, 1.658, 18.805], [7.689, 1.422, 20.823], [4.111, 2.557, 24.531], [0.708, 0.471, 19.001], [4.116, 6.437, 23.058], [9.362, 0.073, 22.771], [7.709, 1.407, 16.922], [4.11, 5.0, 24.59], [8.658, 9.459, 17.317], [2.356, 2.597, 22.579], [0.616, 4.997, 24.594], [9.357, 7.851, 22.579], [5.864, 0.074, 22.767], [4.05, 1.581, 16.534], [9.078, 4.27, 18.794], [4.87, 8.705, 16.84], [2.413, 2.74, 20.561], [9.208, 6.963, 18.794], [0.745, 3.906, 20.296], [5.865, 9.102, 24.157], [5.858, 2.6, 22.576], [4.152, 5.335, 19.213], [7.61, 5.002, 24.594], [9.298, 2.956, 20.386], [2.594, 6.629, 18.906], [0.606, 2.555, 24.535], [9.359, 3.852, 24.169], [5.786, 7.973, 20.498], [5.864, 5.321, 22.774], [4.146, 1.471, 20.989], [7.612, 6.44, 23.064], [3.062, 4.228, 17.874], [7.608, 6.698, 20.901], [2.366, 9.099, 24.157], [0.616, 6.434, 23.062], [8.799, 7.556, 16.733], [2.531, 3.35, 14.986], [2.372, 7.846, 22.572], [7.605, 2.558, 24.537], [4.119, 7.808, 24.53], [9.364, 5.324, 22.782], [2.463, 7.933, 20.399], [4.112, 1.188, 23.057], [2.325, 2.598, 16.86], [0.563, 7.129, 20.843], [7.421, 6.191, 17.178], [0.718, 1.376, 20.905], [0.621, 7.805, 24.529], [5.992, 1.227, 18.844], [2.364, 5.319, 22.772], [9.363, 9.103, 24.162], [4.21, 9.094, 20.239], [4.07, 3.939, 20.592], [0.614, 10.246, 24.588], [7.515, 5.455, 19.138], [7.928, 0.282, 18.738], [7.495, 3.952, 20.68], [2.36, 0.071, 22.768], [0.611, 1.187, 23.061], [2.362, 3.85, 24.164], [5.679, 6.664, 18.978], [5.865, 7.849, 22.572], [2.402, 1.719, 18.856], [3.679, 0.148, 12.777], [0.536, 3.656, 16.651], [8.065, 8.67, 12.983], [4.071, 10.274, 18.138], [6.459, 4.671, 15.136], [1.089, 0.94, 13.286], [5.562, 6.982, 15.783], [8.623, 0.324, 13.969], [5.959, 2.783, 16.722], [9.707, 9.812, 19.778], [5.883, 4.092, 18.721], [0.8, 4.939, 14.734], [9.637, 1.628, 15.841], [3.265, 2.381, 13.077], [0.592, 5.392, 18.379], [1.87, 9.365, 19.122], [10.491, 6.617, 16.247], [7.791, 7.708, 14.92], [7.26, 9.124, 19.858]]}, "structure_after_r2SCAN": {"cell_angstrom": [10.5, 10.5, 30.0], "elements": "O O O O O O Si O O O O Si O Si O O O O O O Si Si O O O Si O O Si Si O O Si O O O Si Si O O O Si O Si O Si O O O O O Si Si Si O O Si Si O Si O Si O Si O O O Si O O O Si O O O Hf O O O Hf Hf Hf O O O Hf Hf O O O O O O O O O O O Hf O O Hf O Hf O Hf O O Hf Hf O O Hf O O Hf Hf Hf O O O O O Hf Hf Hf O O O O O O Hf O O O Hf Hf O O Hf Hf O O O O O Pm La O O La O La O O La Pm Pm Pm O O O O", "tags": "10001101011011010100010001101011110100110100101110011000110110110010001012112222121121221212222111111221211221212112211222212111121221121112221211111111111111111111", "positions_angstrom": [[7.384, 4.438, 12.555], [0.661, 9.747, 8.382], [6.392, 0.08, 6.117], [7.056, 6.276, 8.007], [1.661, 4.01, 12.397], [6.641, 4.528, 10.001], [3.548, 4.322, 8.628], [1.318, 1.927, 10.652], [1.014, 5.761, 5.759], [2.541, 8.048, 9.2], [4.981, 3.389, 11.858], [2.032, 4.522, 6.058], [6.777, 2.395, 14.21], [6.243, 8.786, 10.018], [0.21, 8.219, 6.264], [8.596, 1.991, 9.589], [8.786, 9.761, 7.106], [3.517, 5.557, 9.638], [6.623, 9.384, 8.531], [3.448, 2.837, 9.276], [7.683, 5.137, 8.937], [7.408, 1.136, 13.445], [4.848, 4.446, 7.659], [6.923, 8.059, 6.181], [3.56, 4.6, 5.406], [10.279, 5.442, 9.343], [7.533, 1.613, 11.89], [0.083, 6.417, 8.17], [1.938, 9.545, 9.398], [8.781, 2.547, 8.131], [5.133, 7.624, 9.656], [3.769, 6.287, 14.109], [5.122, 9.816, 12.529], [6.547, 10.25, 13.302], [0.452, 0.403, 6.003], [9.74, 3.114, 11.612], [10.4, 6.648, 6.56], [6.131, 1.59, 6.684], [0.774, 4.436, 9.96], [3.212, 7.253, 11.572], [1.228, 3.154, 5.609], [0.808, 3.352, 11.262], [7.602, 1.926, 7.243], [0.953, 1.858, 6.57], [9.058, 3.744, 14.54], [5.069, 4.354, 6.052], [8.871, 5.742, 9.953], [5.389, 9.856, 10.916], [9.798, 0.44, 11.389], [2.431, 1.623, 7.179], [10.278, 2.245, 7.624], [0.944, 0.622, 11.636], [8.918, 1.797, 11.144], [3.51, 1.493, 8.371], [5.62, 2.829, 5.732], [5.017, 1.381, 7.838], [3.645, 7.134, 10.017], [6.049, 4.522, 11.602], [8.871, 6.285, 6.074], [4.297, 6.848, 12.74], [1.459, 9.74, 10.934], [7.275, 6.494, 6.415], [5.428, 5.99, 11.927], [7.517, 3.967, 14.111], [2.263, 4.556, 7.67], [8.531, 4.134, 7.999], [7.518, 8.378, 10.899], [10.399, 9.663, 6.936], [6.222, 5.468, 5.66], [3.064, 0.186, 9.181], [5.11, 8.266, 13.073], [7.186, 9.444, 6.996], [1.083, 0.919, 16.787], [4.24, 10.293, 24.38], [4.203, 6.632, 20.785], [9.374, 8.058, 20.273], [9.476, 2.646, 22.379], [7.736, 7.852, 24.335], [7.742, 10.295, 24.383], [5.987, 3.894, 23.963], [5.973, 2.638, 20.247], [7.739, 1.235, 22.858], [9.584, 1.699, 18.563], [7.81, 1.453, 20.598], [4.238, 2.6, 24.33], [0.742, 0.413, 18.837], [4.242, 6.48, 22.857], [9.489, 0.116, 22.569], [7.679, 1.32, 16.789], [4.237, 5.043, 24.388], [9.11, 9.6, 17.226], [2.482, 2.64, 22.378], [0.742, 5.04, 24.393], [9.484, 7.894, 22.377], [5.991, 0.117, 22.566], [4.058, 1.574, 16.341], [9.185, 4.31, 18.572], [5.172, 8.782, 16.684], [2.541, 2.765, 20.316], [9.449, 6.992, 18.607], [0.827, 3.931, 20.125], [5.992, 9.145, 23.955], [5.985, 2.643, 22.375], [4.256, 5.345, 19.103], [7.737, 5.044, 24.392], [9.422, 2.995, 20.181], [2.701, 6.618, 18.71], [0.732, 2.598, 24.333], [9.486, 3.894, 23.967], [5.897, 7.99, 20.287], [5.991, 5.364, 22.573], [4.25, 1.51, 20.79], [7.739, 6.483, 22.863], [2.971, 4.051, 18.092], [7.74, 6.736, 20.678], [2.493, 9.142, 23.956], [0.743, 6.477, 22.86], [9.128, 7.688, 16.595], [2.665, 3.476, 14.993], [2.498, 7.889, 22.371], [7.732, 2.601, 24.336], [4.246, 7.85, 24.328], [9.49, 5.367, 22.58], [2.561, 7.929, 20.198], [4.239, 1.231, 22.855], [2.352, 2.561, 16.806], [0.691, 7.105, 20.669], [7.637, 6.426, 16.989], [0.824, 1.413, 20.694], [0.748, 7.848, 24.327], [6.029, 1.267, 18.705], [2.491, 5.362, 22.57], [9.49, 9.146, 23.96], [4.306, 9.092, 20.035], [4.227, 3.979, 20.51], [0.74, 10.289, 24.386], [7.645, 5.511, 18.917], [7.993, 0.328, 18.632], [7.62, 4.004, 20.471], [2.487, 0.114, 22.567], [0.738, 1.23, 22.86], [2.488, 3.893, 23.963], [5.79, 6.662, 18.786], [5.992, 7.892, 22.371], [2.49, 1.568, 18.712], [4.0, 0.297, 12.973], [0.599, 3.668, 16.56], [8.506, 8.959, 12.862], [4.14, 10.247, 17.956], [6.519, 4.697, 15.116], [1.335, 1.059, 13.084], [5.856, 7.117, 15.557], [8.794, 0.558, 13.988], [5.963, 2.739, 16.632], [9.756, 9.887, 19.79], [5.973, 4.138, 18.535], [0.895, 4.918, 14.666], [9.654, 1.74, 15.953], [3.372, 2.427, 13.165], [0.716, 5.378, 18.273], [1.909, 9.308, 18.915], [10.752, 6.612, 16.149], [8.261, 7.86, 14.698], [7.344, 9.106, 19.556]]}, "notes_on_the_results": {"known_limit": "Where our DFT code holds a lanthanide's 4f shell in the core, it uses pslibrary's PAW files with an added f projector. That projector was set by agreement with VASP, so a repeat in VASP isn't wholly independent. "}, "run_times": ["melt and quench of 2 cells with the learned potential PET-MAD, 64 runs (164 atoms): 2,078 to 4,706 s each on 4 vCPUs (AMD EPYC, Intel Xeon).", "r²SCAN relaxation in our DFT code, 128 runs (164 atoms): 149 to 1,070 s each on 16 vCPUs (AMD EPYC, Intel Xeon).", "HSE06 single point in our DFT code, 4 runs (164 atoms): 526 to 915 s each on 16 vCPUs (AMD EPYC, Intel Xeon)."]}